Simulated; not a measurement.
{"formula": "Tl2UBr5Cl", "space_group": "I4mm", "property": "magnetic ground state among collinear orders", "method": {"name": "r²SCAN+rVV10", "program": "dft", "known_error": "On compounds of Ce, Yb and the actinides in our tests, it told rightly whether a magnet has a net moment or is an antiferromagnet in 29 of 41, and gave moments to 30 of 43 that have no magnetic order. Its competing phases and elements may have used any of our builds. Put on one zero, their energies agreed within 0.13 meV per atom in nine of ten, but about one magnetic run in fifty ended in another state."}, "notes": ["The moments are spins alone, and a site's is that within a sphere whose radius is about 0.4 of its atom's shortest bond.", "A label such as Br1 counts that element's sites, in the structure's order.", "The values with spin–orbit coupling rest on a further run, with no atom moved and the spins started along c. All the others leave it out. A small change in an actinide's spin doesn't show that the coupling matters little.", "A partly filled 5f shell has several states in r²SCAN, and a calculation can end in one that is up to 0.1 eV per atom above the lowest, with another gap and another ranking of the magnetic orders.", "The moments on uranium are the spins alone, without the orbital moment, which opposes the spin and is usually as large or larger. The real moments on uranium, and their order, may be quite different, or they may vanish.", "r²SCAN puts the filled 5f levels of uranium too high and the empty ones too low, so the real gap may be much wider than r²SCAN's, as it was by 1.5 to 2 eV in our tests of three dioxides."], "caution": "Some of these results are doubtful; see the notes after them.", "structure": {"cell": {"a": 7.603, "c": 10.39}, "sites": [["Tl", "4b", 0, 0.5, 0], ["U", "2a", 0, 0, 0.2225], ["Br", "2a", 0, 0, 0.9595], ["Br", "8c", 0.2423, 0.2423, 0.7139], ["Cl", "2a", 0, 0, 0.4693]], "relaxed_in": "r²SCAN+rVV10", "starting_structure": "a calculated one from the Alexandria database"}, "values": {"magnetic_order": "antiferromagnetic", "kind_of_order_is_decided_in_this_method": false, "net_moment_μB_per_formula_unit": 0.0, "site_moments_μB": {"U": [1.9, -1.9], "Br1": [0.05, -0.05], "Cl": [0.04, -0.04]}, "with_spin_orbit": {"sizes_of_spin_moments_μB": {"U": 1.74}}, "without_it_on_the_same_k_points": {"sizes_of_spin_moments_μB": {"U": 1.9}}, "list_of_orders": [{"order": "the ground state's order (spins opposed in half of the U–U pairs at 7.48 Å)", "energy_meV_per_magnetic_atom": -0.4}, {"order": "spins opposed in all of the U–U pairs at 7.48 Å", "energy_meV_per_magnetic_atom": -0.2}, {"order": "parallel spins", "energy_meV_per_magnetic_atom": 0}, {"order": "no moments", "energy_meV_per_magnetic_atom": 772}]}, "ground_state": {"method": "r²SCAN+rVV10", "program": "dft", "energy_above_hull_meV_per_atom": 64}, "notes_on_the_results": {"notes": ["By their coarse meshes of k-points, the list's energies can be several meV off.", "The crystal's relaxation moved far from the starting structure.", "The magnetic order is undecided, since the lowest states are too close to rank with confidence. One of them has a net moment of 2.0 μB per formula unit, and the values are for another. Spins are opposed in half of the U–U pairs at 7.48 Å and in all at 7.60 Å. The spins form alternating (110) layers, 5.4 Å apart. With its spins parallel, the net moment is 2.00 μB per formula unit, which counts the spin outside the spheres too. The spins lie 7.5 Å or more apart and hardly couple, so they would be paramagnetic at all but the lowest temperatures.", "This is the lowest state found from seven collinear starts. The list's distances and energies, per U, are from rougher runs with fewer k-points, on the structure relaxed from parallel spins. With the full k-points, and relaxed only where that promised a gain, this state lies 0.4 meV per U below parallel spins. Relaxing this order promised next to no gain, so its structure is the one to which the parallel start relaxed. The gap depends on the order: in r²SCAN+rVV10 and on the same k-points, another state, with a net moment of 2.0 μB per formula unit, has a gap that is 0.09 eV narrower."]}}